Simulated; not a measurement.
{"formula": "Y10In3As3", "space_group": "P-62m", "property": "electric field gradients and quadrupole couplings", "method": {"name": "r²SCAN", "program": "dft", "known_error": "In our tests on 74 crystals, none a known magnet or with a U, 83 quadrupole couplings lay typically 10% from the measured ones, but small ones can be far off, and in four salts with nearly degenerate d orbitals Fe's Mössbauer splittings were mostly 1.6 to 3 times too large."}, "notes": ["The gradients are for atoms at rest. Vzz is the tensor's principal value of largest size. A coupling is the size of eQVzz/h, for the isotope's tabulated quadrupole moment Q (Stone, IAEA, INDC(NDS)-0833, 2021). A site's number counts its element's sites in the structure's order.", "Spin–orbit coupling is left out, which can move the gradients at and beside In. In our tests it moved some heavy elements' by next to nothing, and Bi's in Bi₂Se₃ by over half.", "The gradients are those of the magnetic state, whose order, uneven filling of the orbitals or slight distortion can give a site a gradient or an asymmetry that the structure's symmetry forbids. Where it makes a site's atoms differ, the largest is given. An NQR line leaves out the hyperfine field of that order, which would split it."], "caution": "Some of these results are doubtful; see the notes after them.", "values": {"sites": {"Y1": {"Vzz_1e21_V_per_m2": -8.45, "asymmetry": 0.98}, "Y2": {"Vzz_1e21_V_per_m2": 2.14, "asymmetry": 0.49}, "Y3": {"Vzz_1e21_V_per_m2": 1.42, "asymmetry": 0.0}, "In": {"Vzz_1e21_V_per_m2": 9.32, "asymmetry": 0.1, "isotope": "115In", "quadrupole_coupling_size_MHz": 174, "highest_NQR_line_MHz": 29.0}, "As": {"Vzz_1e21_V_per_m2": 5.06, "asymmetry": 0.43, "Vzz_axis": "along c", "isotope": "75As", "quadrupole_coupling_size_MHz": 38.0, "highest_NQR_line_MHz": 19.6}}}, "structure": {"cell": {"a": 8.71, "c": 6.512}, "sites": [["Y", "3f", 0.2388, 0, 0], ["Y", "3g", 0.7575, 0, 0.5], ["Y", "4h", "1/3", "2/3", 0.2547], ["In", "3f", 0.6028, 0, 0], ["As", "3g", 0.3877, 0, 0.5]], "relaxed_in": "r²SCAN", "starting_structure": "a guess, made by putting other elements into a known structure and scaling its cell"}, "ground_state": {"method": "r²SCAN", "program": "dft", "energy_above_hull_meV_per_atom": 71, "magnetic_order": "ferromagnetic", "kind_of_order_is_decided_in_this_method": false}, "notes_on_the_results": {"notes": ["By Löwdin's projections, As's p orbital along the axis of Vzz holds 1.28 electrons, and the two across it 1.34 each on average. These counts move charge from anions to cations, so they compare only between sites with like neighbours, and to about 0.03 electron. In our tests an imbalance of under 0.2 electron followed the gradient poorly.", "At Y1, Y2, Y3 and In, a coarser mesh of k-points may change the gradient by up to a quarter, or by 0.04 × 10²¹ V/m² where it is small.", "Where the asymmetry is near 1, Vzz's sign and axis say little.", "The remaining notes are on the crystal's structure and ground state.", "The magnetic order is undecided, since a rougher run with opposed spins, which are slight within the atomic spheres, ended near or below parallel spins and wasn't followed up. DFT often gives a metal weak moments that the real one lacks, so this one's may not be real."]}, "run_times": {"this_property": ["r²SCAN single point with electric field gradients, 2 runs (16 atoms, spin-polarised): 57 s (288 k-points) and 3.2 min (640 k-points) on 16 vCPUs.", "r²SCAN single point (16 atoms, 288 k-points, spin-polarised): 84 s on 16 vCPUs (AMD EPYC).", "Together these used 89 vCPU-minutes."]}}